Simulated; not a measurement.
{"formula": "SrLa5Zn4", "space_group": "P4/mmm", "property": "magnetic moments under pressure", "method": {"name": "r²SCAN, from cells of slightly less and more volume with the shape and atoms relaxed, at 0 K", "program": "dft", "known_error": "In our tests of r²SCAN on three strongly magnetic metals, the net moment's fall with pressure was within 12% of the measured one in two of them, but three times too small in YFe₂, and in 29 crystals whose d ln m/d ln V was 1 or more, another meta-GGA found no magnetic order in half, and typically differed by a factor of two in the rest."}, "notes": ["The remaining notes are on the crystal's structure and ground state.", "r²SCAN can give a metal moments that are too large, or that the real one lacks, and can choose the wrong order."], "structure": {"cell": {"a": 3.807, "c": 21.016}, "sites": [["Sr", "1a", 0, 0, 0], ["La", "1d", 0.5, 0.5, 0.5], ["La", "2h", 0.5, 0.5, 0.156], ["La", "2h", 0.5, 0.5, 0.3238], ["Zn", "2g", 0, 0, 0.2367], ["Zn", "2g", 0, 0, 0.4112]], "relaxed_in": "r²SCAN", "starting_structure": "a calculated one from the Alexandria database"}, "values": {"log_moment_slope_with_log_volume": 0.61, "hydrostatic_bulk_modulus_GPa": 33.1}, "ground_state": {"method": "r²SCAN", "program": "dft", "energy_above_hull_meV_per_atom": 30, "magnetic_order": "ferrimagnetic"}, "notes_on_the_results": {"notes": ["With 2% less and more volume (steps of 0.02 in ln V), and the shape and atoms relaxed, in the same magnetic order, the pressure changes by +0.68 and −0.64 GPa, which is a bulk modulus of 33.1 GPa. Each 1% of volume changes a by 0.27% and c by 0.46%.", "The integral of the spin density's size, which is 0.22 μB per atom, changes by −1.03% when squeezed and by +1.42% when stretched, so d ln m/d ln V is 0.61. The net moment changes by −0.051 and +0.041 μB per formula unit."]}, "run_times": {"this_property": ["r²SCAN relaxation in a fixed cell, 7 runs (10 atoms, 324 k-points, spin-polarised): from 82 s (2 steps) to 2.5 min (4 steps) on 16 vCPUs (AMD EPYC), summing to 13 min."]}}